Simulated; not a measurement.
{"formula": "Mg4CdSe5", "space_group": "P3m1", "property": "band gap under pressure", "method": {"name": "r²SCAN+rVV10, from cells of slightly less and more volume with the shape and atoms relaxed, at 0 K", "program": "dft", "known_error": "In our tests of r²SCAN on nine mostly stiff crystals without moments, the gap's dE/d ln V was on average 1.0 eV from the measured one and its dE/dP 7 meV per GPa, though a soft crystal's error per GPa can be many times that."}, "notes": ["The remaining notes are on the crystal's structure and ground state.", "The gap in r²SCAN+rVV10 is typically 20 to 30% too narrow, by our tests."], "structure": {"cell": {"a": 4.232, "c": 34.205}, "sites": [["Mg", "1a", 0, 0, 0], ["Mg", "1a", 0, 0, 0.1974], ["Mg", "1a", 0, 0, 0.395], ["Mg", "1a", 0, 0, 0.5926], ["Mg", "1a", 0, 0, 0.7964], ["Mg", "1b", "1/3", "2/3", 0.0986], ["Mg", "1b", "1/3", "2/3", 0.2962], ["Mg", "1b", "1/3", "2/3", 0.4938], ["Cd", "1b", "1/3", "2/3", 0.6932], ["Cd", "1b", "1/3", "2/3", 0.8968], ["Se", "1a", 0, 0, 0.1222], ["Se", "1a", 0, 0, 0.3198], ["Se", "1a", 0, 0, 0.5174], ["Se", "1a", 0, 0, 0.7212], ["Se", "1a", 0, 0, 0.9248], ["Se", "1b", "1/3", "2/3", 0.0234], ["Se", "1b", "1/3", "2/3", 0.221], ["Se", "1b", "1/3", "2/3", 0.4186], ["Se", "1b", "1/3", "2/3", 0.6158], ["Se", "1b", "1/3", "2/3", 0.8194]], "relaxed_in": "r²SCAN+rVV10", "starting_structure": "a calculated one from the Alexandria database"}, "values": {"gap_slope_with_pressure_meV_per_GPa": 48.5, "gap_slope_with_log_volume_eV": -2.49, "least_direct_gap_slope_with_log_volume_eV": -2.49, "hydrostatic_bulk_modulus_GPa": 51.2}, "ground_state": {"method": "r²SCAN+rVV10", "program": "dft", "energy_above_hull_meV_per_atom": 17, "band_gap_eV": 2.16, "magnetic_order": "none"}, "notes_on_the_results": {"notes": ["With 2% less and more volume (steps of 0.02 in ln V), and the shape and atoms relaxed, the pressure changes by +1.07 and −0.98 GPa, which is a bulk modulus of 51.2 GPa. Each 1% of volume changes a by 0.33% and c by 0.34%.", "The r²SCAN+rVV10 gap changes by +49 meV when squeezed and by −50 meV when stretched, so dE/d ln V is −2.49 eV and dE/dP is 48.5 meV per GPa.", "The gap stays direct, so the least direct gap has nearly the same slope."]}, "run_times": {"this_property": ["r²SCAN+rVV10 relaxation in a fixed cell, 5 runs (20 atoms, 144 k-points): from 34 s (2 steps) to 76 s (5 steps) on 16 vCPUs (AMD EPYC), summing to 4.2 min.", "r²SCAN+rVV10 single point with band energies, 3 runs (20 atoms, bands at 20 k-points): from 16 s to 17 s (both of those: 36 k-points) on 16 vCPUs (AMD EPYC), summing to 49 s.", "Together these used 81 vCPU-minutes."]}}